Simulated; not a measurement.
{"formula": "NbV2Ir", "space_group": "P4_2/mmc", "property": "Bader charges", "method": {"name": "r²SCAN, with Bader's analysis of the density", "program": "our DFT code", "known_error": "In our tests on over 100 crystals, our DFT code's and VASP's mean charges of an element differed by 0.01 e in the median, and by about 0.3 e at most, in perchlorates, where our DFT code's match a calculation with all the electrons."}, "notes": ["A Bader charge is not an oxidation state: in a salt it's usually smaller, and in an alloy it also counts how the atoms share the space.", "Our own script averages the atoms' charges, and gives any maximum of the density on a bond between two like atoms of a non-metal or metalloid to those atoms.", "Electrons between the atoms, as in an electride, count as an atom's unless the density has a maximum there.", "The values leave out spin–orbit coupling."], "structure": {"cell": {"a": 4.876, "c": 4.966}, "sites": [["Nb", "2e", 0, 0, 0.25], ["V", "4k", 0.254, 0.5, 0.5], ["Ir", "2c", 0, 0.5, 0]], "relaxed_in": "r²SCAN", "starting_structure": "a calculated one from the Open Quantum Materials Database"}, "values": {"mean_charges_e": {"Nb": 0.8, "V": 0.78, "Ir": -2.35}, "mean_basin_volumes_Å3": {"Nb": 13.6, "V": 11.1, "Ir": 23.2}}, "ground_state": {"method": "r²SCAN", "program": "our DFT code", "energy_above_hull_meV_per_atom": 84, "magnetic_order": "none"}, "run_times": {"this_property": ["Our DFT code, r²SCAN single point with Bader charges (8 atoms, 686 k-points): 43 s on 4 vCPUs (Intel Xeon)."]}}